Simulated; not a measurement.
{"formula": "SrCaPb2Cl8", "space_group": "P2/m", "property": "effective masses", "method": {"name": "r²SCAN+rVV10 without spin–orbit coupling or phonons, as the bare bands' conductivity masses, averaged over each edge's carriers at 300 K", "program": "The DFT code and BoltzTraP2 26.3.1", "known_error": "Without spin–orbit coupling, masses in compounds of Tl, Pb, Bi, Po or At can be far off, and in our tests on two lead chalcogenides were about four times the measured ones or more."}, "notes": ["A carrier's mass is the harmonic mean over directions.", "The distance to the next band is the least at one k-point, among the states within 0.1 eV of the edge.", "Spin–orbit coupling on its heavy atoms can change the masses markedly.", "Coordinates of k are in the reciprocal axes of the conventional cell.", "The remaining notes are on the crystal's structure and ground state.", "Without spin–orbit coupling, the gap in r²SCAN+rVV10 of a halide of Tl or Pb is typically about 10% too narrow.", "With spin–orbit coupling a gap in r²SCAN+rVV10 is usually too narrow, so it needn't be nearer the real one than the gap without."], "structure": {"cell": {"a": 6.468, "b": 8.672, "c": 6.531, "beta": 90.12}, "sites": [["Sr", "1a", 0, 0, 0], ["Ca", "1b", 0, 0.5, 0], ["Pb", "2l", 0.5, 0.2557, 0.5], ["Cl", "2m", 0.2512, 0, 0.6387], ["Cl", "2n", 0.2408, 0.5, 0.6553], ["Cl", "4o", 0.2404, 0.2616, 0.1402]], "relaxed_in": "r²SCAN+rVV10", "starting_structure": "a calculated one from the Alexandria database"}, "values": {"electron_mass_mₑ": 0.74, "electron_masses_by_direction_mₑ": {"along b": 0.35, "at 12° from c": 0.97, "at 12° from the normal to the bc plane": 4.6}, "electron_density_of_states_mass_mₑ": 1.1, "effective_density_of_conduction_states_at_300_K_per_cm3": 3e+19, "conduction_bottom_at": "zone-boundary point k = (0.5, 0, 0)", "distance_to_the_next_conduction_band_eV": 0.68, "hole_mass_mₑ": 1.7, "hole_masses_by_direction_mₑ": {"at 18° from the normal to the ab plane": 0.91, "at 18° from a": 2.4, "along b": 4.4}, "hole_density_of_states_mass_mₑ": 2.2, "effective_density_of_valence_states_at_300_K_per_cm3": 8.3e+19, "valence_top_at": "zone-boundary point k = (0.5, 0, 0)", "distance_to_the_next_valence_band_eV": 0.11}, "ground_state": {"method": "r²SCAN+rVV10", "program": "dft", "energy_above_hull_meV_per_atom": 64, "magnetic_order": "none"}, "run_times": {"this_property": ["r²SCAN+rVV10 single point with band energies, 6 runs (12 atoms, 36 k-points): from 10 s (bands at 52 k-points) to 28 s (bands at 320 k-points) on 16 vCPUs, summing to 1.9 min.", "BoltzTraP2, band interpolation and Boltzmann transport (12 atoms, 3 bands, 811 irreducible k-points): 24 s on 4 vCPUs (AMD EPYC).", "Together these used 32 vCPU-minutes."]}}